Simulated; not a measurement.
{"formula": "Pd14InSb", "space_group": "P4/mmm", "property": "Bader charges", "method": {"name": "r²SCAN, with Bader's analysis of the density", "program": "our DFT code", "known_error": "In our tests on over 100 crystals, our DFT code's and VASP's mean charges of an element differed by 0.01 e in the median, and by about 0.3 e at most, in perchlorates, where our DFT code's match a calculation with all the electrons."}, "notes": ["Sites are numbered by element in the order of the structure's list, and are given only where an element's atoms differ by 0.05 e or more.", "A Bader charge is not an oxidation state: in a salt it's usually smaller, and in an alloy it also counts how the atoms share the space.", "Our own script averages the atoms' charges, and gives any maximum of the density on a bond between two like atoms of a non-metal or metalloid to those atoms.", "Electrons between the atoms, as in an electride, count as an atom's unless the density has a maximum there.", "The values leave out spin–orbit coupling."], "values": {"mean_charges_e": {"Pd": -0.12, "In": 0.88, "Sb": 0.73}, "charges_of_unlike_sites_e": {"Pd1": -0.05, "Pd2": -0.03, "Pd3": -0.19, "Pd4": -0.04, "Pd5": -0.13}, "mean_basin_volumes_Å3": {"Pd": 15.5, "In": 14.2, "Sb": 16.3}}, "structure": {"cell": {"a": 5.687, "c": 7.65}, "sites": [["Pd", "1a", 0, 0, 0], ["Pd", "1c", 0.5, 0.5, 0], ["Pd", "2e", 0, 0.5, 0.5], ["Pd", "2f", 0, 0.5, 0], ["Pd", "8r", 0.2511, 0.2511, 0.2493], ["In", "1b", 0, 0, 0.5], ["Sb", "1d", 0.5, 0.5, 0.5]], "relaxed_in": "r²SCAN", "starting_structure": "a calculated one from the Alexandria database"}, "ground_state": {"method": "r²SCAN", "program": "our DFT code", "energy_above_hull_meV_per_atom": 13, "magnetic_order": "none"}, "run_times": {"this_property": ["Our DFT code, r²SCAN single point with Bader charges (16 atoms, 864 k-points): 29 s on 16 vCPUs (AMD EPYC)."]}}